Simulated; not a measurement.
{"formula": "Cu2GeS3", "space_group": "Cc", "property": "self-trapping of a carrier as a small polaron", "of": {"carrier": "hole"}, "method": {"name": "r²SCAN supercell at one k-point, searched from several distortions in PBEsol, with the carrier's self-interaction avoided by taking its energy from an orbital of the distorted, neutral cell and its forces from a run with a twentieth of it", "program": "VASP 6.6.1, with our DFT code for the permittivities", "known_error": "In 34 cases in oxides and halides, of which only three were free holes, it agreed with measurement on whether a carrier traps itself."}, "notes": ["A starting distortion around a single atom was calculated for Cu and S, and for no other element. A lower state may have been missed, since the starting structures covered two of the three sites of S.", "Only a few of the crystal's bonds and sites were distorted, so a trap elsewhere isn't ruled out.", "The remaining notes are on the crystal's structure and ground state.", "r²SCAN puts Cu's and Ag's filled d levels too high, so such a compound's gap is typically 0.6 to 1.1 eV too narrow, and can close."], "values": {"trapping_energy_eV": 0.0}, "structure": {"cell": {"a": 6.423, "b": 11.211, "c": 6.443, "beta": 109.05}, "sites": [["Cu", "4a", 0, 0.0848, 0], ["Cu", "4a", 0.0043, 0.2521, 0.4993], ["Ge", "4a", 0.02, 0.4126, 0.0186], ["S", "4a", 0.3796, 0.0824, 0.1328], ["S", "4a", 0.3807, 0.2471, 0.6259], ["S", "4a", 0.384, 0.4155, 0.1243]], "relaxed_in": "r²SCAN", "starting_structure": "a calculated one from the Materials Project"}, "ground_state": {"method": "r²SCAN", "program": "our DFT code", "energy_above_hull_meV_per_atom": 9, "magnetic_order": "none"}, "notes_on_the_results": {"notes": ["The supercell has 48 atoms, and its images lie 9.8 Å apart. In that cell, at one mean-value k-point, away from Γ, VASP relaxed seven starting distortions with PBEsol, in which none bound the hole, and then the likeliest of them with r²SCAN. In r²SCAN, at that k-point, the undistorted cell's highest filled orbital is 62% on Cu and 35% on S, counting only what lies within spheres about the atoms.", "No self-trapped hole was found. From the likeliest starting structure it spread too far to count as localised in both functionals, even when the forces that it exerts on the atoms were artificially increased. So the trapping energy is given as 0. A large polaron, wider than the cell, isn't ruled out."]}, "run_times": {"this_property": ["Our DFT code, r²SCAN single point (12 atoms, 36 k-points): 11 s on 4 vCPUs (AMD EPYC).", "Our DFT code, r²SCAN DFPT permittivity and Born charges with their ground state (12 atoms, 36 k-points): 2.9 min on 16 vCPUs (AMD EPYC).", "Our DFT code, r²SCAN DFPT Γ-point phonons with their ground state (12 atoms, 36 k-points): 16 min on 16 vCPUs (AMD EPYC)."]}}